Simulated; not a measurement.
{"formula": "SrPtBr4", "space_group": "I-4m2", "property": "orbital make-up of the electronic states", "method": {"name": "r²SCAN+rVV10, with Löwdin's projections of the states", "program": "our DFT code", "known_error": "In our tests on 61 crystals, our DFT code and VASP agreed within 0.05 eV on a centre and 1 point on a share nine times in ten, but another choice of orbitals often changes a share by 10 to 60% of itself, and typically moves a centre by 0.1 eV, or by 0.3 for an early metal's d and 0.7 for a metal's p."}, "notes": ["Our DFT code projects the states on free atoms' orbitals, made orthogonal by Löwdin's method, and our own script averages over energy, so counts and shares are approximate.", "A shell's centre is the mean energy of the middle 80% of its filled states, over all its element's atoms, and its marks are the means around their 10% and 90% points. Its count includes its share of the bonds, so a formally empty shell has one too.", "Energies are from the valence-band top, and states are counted down to −12 eV, or −17 for Br 4p. A shell may have gaps between its marks, so its centre is a mean and needn't be a level. Weight in a distant band can pull a mark far out, and the centre too.", "The shares of the highest filled and the lowest empty state are means over any states that are degenerate with them. Those within 0.3 eV can differ, since a flatter band nearby can outweigh that state.", "The rest of the states lies in shells that aren't named, such as most elements' outer s, or in no orbital, as between the atoms. Most metals' empty p shells aren't projected on, so their neighbours' counts and shares take in part of that weight.", "The empty d shell of Sr is projected on for the shares, and not for the counts.", "The d shell of Sr is wide enough to take in part of the neighbours' states, so its weight in the filled states can be too high.", "These states are calculated without spin–orbit coupling, which would split Br 4p and Pt 5d.", "The remaining notes are on the crystal's structure and ground state.", "In our tests on compounds of Rh, Ir, Pd, Pt or Au with oxygen or a halogen, the gap in r²SCAN+rVV10 was typically 30 to 50% narrower than HSE06's, which may itself be too wide.", "With spin–orbit coupling a gap in r²SCAN+rVV10 is usually too narrow, so it needn't be nearer the real one than the gap without."], "values": {"filled_shells": {"Pt 5d": {"electrons_per_atom": 8.8, "centre_eV": -1.75, "lower_mark_eV": -4.6, "upper_mark_eV": -0.3}, "Br 4p": {"electrons_per_atom": 5.5, "centre_eV": -2.6, "lower_mark_eV": -4.6, "upper_mark_eV": -0.7}}, "shares_within_0.3_eV_of_the_valence_band_top_percent": {"Br 4p": 49, "Pt 5d": 49, "Sr 4d": 1, "the rest": 1}, "shares_within_0.3_eV_of_the_conduction_band_bottom_percent": {"Pt 5d": 46, "Br 4p": 44, "Sr 4d": 2, "the rest": 9}, "shares_of_the_highest_filled_state_percent": {"Br 4p": 57, "Pt 5d": 42}, "shares_of_the_lowest_empty_state_percent": {"Pt 5d": 46, "Br 4p": 41, "Sr 4d": 2, "the rest": 10}}, "structure": {"cell": {"a": 7.141, "c": 7.608}, "sites": [["Sr", "2a", 0, 0, 0], ["Pt", "2c", 0, 0.5, 0.25], ["Br", "8h", 0.2418, 0.7418, 0.25]], "relaxed_in": "r²SCAN+rVV10", "starting_structure": "a calculated one from the Alexandria database"}, "ground_state": {"method": "r²SCAN+rVV10", "program": "our DFT code", "energy_above_hull_meV_per_atom": 88, "magnetic_order": "none"}, "run_times": {"this_property": ["Our DFT code, r²SCAN+rVV10 single point with density of states, 2 runs (6 atoms, 5×5×5 k-mesh, 11×11×11 k-mesh for the density of states): 19 s each on 16 vCPUs (Intel Xeon).", "Of these, the runs added for the analysis of the shells (methods run: r²SCAN+rVV10) used 5.1 vCPU-minutes.", "Of these, the runs added for the analysis of the band edges (methods run: r²SCAN+rVV10) used 5.1 vCPU-minutes.", "A calculation may also rest on runs that weren't added for it."]}}